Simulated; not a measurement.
{"formula": "YPt3", "space_group": "Pm-3m", "property": "relaxed structure and ground state", "method": {"name": "vdW-DF-cx", "program": "VASP 6.6.1", "in_general": "The crystal is relaxed with density functional theory in VASP, a plane-wave PAW code, using vdW-DF-cx, a nonlocal van der Waals functional, with spin. DFT starts from a learned potential's guess (PET-MAD or PET-OMat) where that lies near the starting structure, and from the starting structure too where the guess goes far. A few collinear magnetic orders are tried wherever a moment survives, and the relaxation keeps the starting symmetry unless such an order lowers it. All this is at 0 K, for perfectly ordered crystals, without zero-point energy, spin–orbit coupling or a Hubbard U. VASP gives the energies, forces and stresses, and our own optimiser moves the atoms and the cell, with the stress corrected for the finite cutoff."}, "structure": {"cell": {"a": 4.073}, "sites": [["Y", "1a", 0, 0, 0], ["Pt", "3c", 0, 0.5, 0.5]], "relaxed_in": "vdW-DF-cx", "starting_structure": "a measured one from the Crystallography Open Database", "before_relaxation": {"space_group": "Pm-3m", "cell": {"a": 4.069}, "sites": [["Y", "1a", 0, 0, 0], ["Pt", "3c", 0, 0.5, 0.5]]}}, "values": {"volume_Å3_per_atom": 16.9, "density_g_per_cm3": 16.56, "formation_energy_eV_per_atom": -1.018, "band_gap_eV": 0.0, "magnetic_order": "none"}, "measured": ["Measured at an unlisted temperature: a = 4.069 Å (Erdmann and Keller, Journal of Solid State Chemistry 7, 40, 1973; COD 1537937). The relaxed volume is 0.3% larger."], "notes_on_the_results": {"notes": ["Relaxed YPt₃: space group Pm-3m, 4 atoms in the primitive cell, 16.90 Å³ per atom, 16.56 g/cm³", "Neighbours: Y has 12 Pt at 2.88 Å [cuboctahedron]. Pt has 4 Y at 2.88 Å and 8 Pt at 2.88 Å [cuboctahedron].", "Formation energy: −1.018 eV per atom, from hcp Y (space group P6_3/mmc) and fcc Pt (space group Fm-3m).", "Magnetism: no moments. No lower state came from starting with parallel or opposed spins.", "Band gap (vdW-DF-cx): none, so it is a metal. The density of states at the Fermi level, averaged over about 0.1 eV, is 0.76 per eV per atom."]}, "run_times": {"this_calculation": ["VASP, vdW-DF-cx single point, 10 runs (light settings): from 18 s (4 atoms, 432 k-points) to 2.6 min (8 atoms, 216 k-points, spin-polarised) on 16 vCPUs (AMD EPYC), summing to 11 min.", "The learned potential PET-OMat, finite-difference Hessian to precondition DFT's relaxation, 2 runs (4 atoms): 10 to 11 s each on 4 vCPUs (AMD EPYC).", "VASP, vdW-DF-cx relaxation, 2 runs (4 atoms): 2.0 min (7×7×7 k-mesh, 5 steps) and 4.5 min (1,458 k-points, 3 steps) on 16 vCPUs (AMD EPYC).", "VASP, vdW-DF-cx single point with band energies (4 atoms, 686 k-points, bands at 78 k-points): 54 s on 16 vCPUs (AMD EPYC).", "Together these used 4.8 vCPU-hours."]}}